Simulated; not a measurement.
{"material": "amorphous Si₅₀La₂₅Zr₂₅ oxide", "nominal_atomic_percent": {"La": 8.7, "O": 65.22, "Si": 17.39, "Zr": 8.7}, "how_its_cells_were_made": "The learned potential PET-MAD-S 1.6 cooled 6 melts of about 100 atoms (starting temperature 3800 to 4100 K) at 83 to 91 K/ps, with its pressure corrected to DFT's, to 45% of their starting temperature, and then to 300 K in a few ps. VASP, in r²SCAN+rVV10 without spin, then relaxed each glass's atoms and volume at 0 K. Springs kept the hot anions from pairing. So fast a quench leaves more disorder than a real glass has, and the composition may really crystallise or unmix.", "cell": "Number 5 of 6. One cell's values scatter about the glass's.", "atoms_in_the_cell": {"La": 10, "O": 67, "Si": 18, "Zr": 8}, "structure": {"method": "A learned potential's quench, last relaxed in r²SCAN+rVV10 by our DFT code.", "cubic_cell_side_angstrom": 11.226, "positions_angstrom": {"La": [[8.36, 2.76, 10.71], [0.27, 1.09, 1.63], [4.5, 3.93, 10.6], [8.07, 1.58, 4.48], [3.74, 8.89, 2.39], [8.75, 5.66, 4.72], [7.01, 8.98, 5.86], [10.92, 7.56, 7.89], [5.56, 0.65, 1.1], [0.31, 2.68, 8.96]], "O": [[5.94, 5.58, 0.91], [0.7, 3.32, 6.51], [10.56, 7.41, 0.63], [7.18, 0.63, 10.39], [3.32, 10.35, 9.84], [5.73, 2.73, 4.1], [7.85, 10.97, 7.86], [4.14, 3.92, 1.92], [8.14, 3.55, 3.02], [3.2, 3.66, 4.69], [1.0, 0.46, 4.92], [3.89, 1.63, 10.76], [0.68, 9.2, 5.75], [6.9, 5.47, 9.71], [3.71, 6.39, 3.34], [5.01, 10.91, 3.25], [8.53, 5.35, 0.49], [1.82, 5.65, 6.98], [7.88, 10.16, 4.06], [7.15, 2.2, 6.91], [9.48, 0.25, 5.77], [7.74, 0.6, 2.05], [4.61, 6.26, 5.86], [4.16, 8.37, 7.48], [10.17, 3.22, 1.23], [8.99, 3.43, 5.69], [4.09, 5.78, 8.35], [9.55, 9.31, 6.93], [7.6, 4.86, 7.22], [5.21, 10.57, 5.95], [4.76, 2.98, 6.66], [11.13, 10.02, 0.8], [10.97, 8.58, 3.08], [10.12, 5.18, 2.85], [6.37, 2.9, 0.82], [10.55, 0.31, 8.2], [10.49, 2.51, 3.71], [0.76, 9.13, 9.37], [3.68, 1.26, 4.98], [6.0, 3.1, 9.09], [2.98, 10.01, 4.59], [1.05, 4.76, 4.45], [7.09, 7.68, 11.03], [10.83, 4.48, 10.14], [5.46, 9.5, 0.78], [2.46, 10.8, 7.03], [9.96, 11.06, 3.13], [8.81, 9.2, 1.68], [5.48, 8.13, 4.23], [1.41, 5.16, 1.29], [6.37, 7.05, 7.62], [1.35, 0.8, 10.4], [8.93, 9.86, 9.89], [1.73, 2.65, 2.75], [2.42, 3.99, 9.14], [10.16, 1.24, 10.79], [6.27, 5.61, 3.91], [10.61, 5.78, 6.26], [8.86, 6.85, 8.47], [8.89, 7.9, 4.93], [5.12, 0.83, 8.13], [2.27, 8.14, 0.88], [1.78, 6.62, 9.32], [9.17, 3.01, 8.43], [2.88, 11.08, 1.15], [4.48, 7.8, 10.26], [6.23, 9.59, 9.4]], "Si": [[5.79, 8.61, 10.7], [4.44, 2.73, 5.1], [0.71, 4.9, 6.02], [2.49, 5.44, 8.46], [7.56, 10.61, 9.46], [9.41, 10.9, 7.27], [7.51, 6.06, 8.32], [8.5, 10.52, 2.57], [2.85, 0.38, 10.85], [10.42, 8.73, 1.55], [8.31, 3.37, 7.14], [4.75, 6.87, 7.35], [5.73, 2.26, 7.76], [5.01, 6.59, 4.32], [7.19, 6.08, 0.01], [1.73, 10.42, 5.63], [4.31, 11.01, 4.67], [9.77, 3.61, 2.73]], "Zr": [[10.14, 9.5, 4.69], [2.46, 8.31, 10.26], [2.49, 4.69, 2.82], [4.17, 10.38, 7.92], [10.76, 10.63, 10.09], [6.08, 4.11, 2.41], [10.72, 5.4, 0.64], [1.28, 2.45, 4.65]]}}, "density": {"method": "The volume that VASP's r²SCAN+rVV10 gave after the learned potential's quench.", "known_error": "It was 4% from the measured density (root mean square) in 45 oxide glasses and dense films.", "g_per_cm3": 4.34}, "thermal_conductivity": {"method": "Calculated by the harmonic theory of Allen and Feldman, in r²SCAN+rVV10 without spin, by our plane-wave PAW DFT code. That relaxed the cell's atoms again at its volume, to 0.003 eV/Å, and found its force constants by perturbation theory, at 500 eV and Γ. They were interpolated to 4×4×4 wavevectors, with the long-ranged forces of the Born charges. A mode's diffusivity sums its couplings to the others by the heat flux, and we gave that sum's delta function a Gaussian's standard deviation of 1.2 meV, which is four spacings of the lower half of the modes. The modes have Bose–Einstein statistics, and the structure is frozen at every temperature. Anharmonicity, the long free paths of sound waves, any electrons' heat and a film's interfaces are left out.", "known_error": "It usually reads low, and it failed its check on films. For about 55 bulk oxide glasses at room temperature, it gave a median 0.8 of the measured value, and 0.65 to 1.1 for eight in ten. About a quarter of those were measured as diffusivities, which we multiplied by our own heat capacities. For 19 oxide and nitride films the median was 0.8 too, but that range was 0.5 to 1.6, and it predicted the changes between one laboratory's films no better than assuming none. In–Zn and In–Ga–Zn oxides read 0.45 to 0.75, and no oxide of Hf or Zr could be checked. Other temperatures are nearly unchecked, and the cold values can be much lower still, as Si₃N₄'s was at 100 K.", "at_300_k_w_per_m_k": 0.683, "along_x_y_and_z_at_300_k_w_per_m_k": [0.705, 0.649, 0.695], "by_temperature_w_per_m_k": {"100 K": 0.368, "150 K": 0.492, "200 K": 0.577, "250 K": 0.638, "300 K": 0.683, "400 K": 0.744, "500 K": 0.782, "600 K": 0.806}}, "dielectric_response": {"method": "Perturbation theory in r²SCAN+rVV10 by our DFT code, on a shifted 2×2×2 mesh, with the ions' part from the harmonic modes at Γ. One soft mode can dominate that part in a cell.", "known_error": "These weren't themselves checked against measurements. In 356 oxide cells both constants were a median 2% above those of a method in VASP, whose static constant erred by about 25% against measured oxides. That one was 1.6 to 1.8 times too high for five of nine films with much La or Zr, and only 0.4 to 0.6 of the four highest measured constants, those of Nb₂O₅, SrTa₂O₆, LaLuO₃ and a bismuth borate.", "electronic_dielectric_constant": 3.31, "static_dielectric_constant": 12.8, "mean_born_charges_e": {"La": 4.09, "O": -2.08, "Si": 3.34, "Zr": 4.8}}, "run_times": ["r²SCAN+rVV10 relaxation, perturbation theory with a field and Allen–Feldman sums in our DFT code (103 atoms): 511 s on 16 vCPUs (AMD EPYC)."]}